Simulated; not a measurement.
{"reaction": "Zn(NEt2)2 + H2S → Zn(NEt2)(SH) + HNEt2", "what": "Exchange of NEt2 in bis(diethylamido)zinc with H2S, in the gas", "ligands": {"NEt2": "diethylamido", "SH": "sulfanyl"}, "about": "Each species is calculated as one uncharged molecule in vacuum, in its lowest form found, whatever its form in a real solid, liquid or vapour. Molecules are chosen to fill series, and some have never been made.", "series": ["Exchange of X in ZnX2 with H2S, in the gas", "Exchange of NEt2 in Zn(NEt2)2 with a co-reactant, in the gas"], "method": {"program": "The DFT code, in Gaussian basis sets, with all electrons and scalar relativity (X2C).", "structures": "Shapes, conformers and spins were searched with the learned potential OrbMol-v2. The lowest few of each spin were then relaxed in PBE0-D3(BJ), which also gave the harmonic vibrations. That used x2c-TZVPPall on C and H, and the energies' basis on other atoms.", "energies": "Single points on those structures, each with a search for lower electronic states, in x2c-TZVPPall (quadruple zeta from K on) with added diffuse functions, and with no counterpoise correction. Open shells are unrestricted, and so is a singlet where that lowers it. Each species has the spin that is lowest in ωB97M-V, which is the main method. ωB97M(2) is a double hybrid.", "CCSD(T)": "On restricted Hartree–Fock orbitals, in x2c-TZVPPall, plus MP2's change on going to x2c-QZVPPall with added diffuse functions. Hf to Hg instead have cc-pwCVTZ-PP and cc-pwCVQZ-PP, with core potentials. The valence is correlated, with any shells just under it, and the rest is frozen. It isn't extrapolated to a complete basis.", "thermal_terms": "An ideal gas at 1 bar, of rigid rotors with PBE0-D3(BJ)'s unscaled harmonic vibrations. The entropy of modes under about 100 cm⁻¹ is damped by Grimme's formula. Only one conformer counts, so entropies and free energies of floppy molecules are rough. All the methods share these terms, and the spin–orbit shift.", "charges_and_bond_orders": "Intrinsic charges and spin populations come from the DFT code's own form of intrinsic atomic orbitals, and bond orders are Wiberg–Mayer indices in similar orbitals.", "spin_orbit_coupling": "Only degenerate radicals' first-order lowering is counted, from their PBE0 orbitals, or for a free atom from the DFT code's built-in PBE atom."}, "check_against_measurements": "This reaction counts as unchecked, as the check had too few cases like it. On 30 measured exchange enthalpies (nearly all the mean, per ligand, of replacing all of a centre's halides, methyls or hydrides with HF or water), ωB97M-V is off by a mean of 5 kJ/mol (11%), and passes the marks that were set beforehand.", "check_of_the_search": "Of 139 random reactions that were searched again, with 2.5 times the effort and other random starts, 0 of 263 species and 2 of 32 saddles came out over 4 kJ/mol lower. The largest fall in a barrier was 41 kJ/mol (13%). The reaction enthalpies moved by a mean of 0.1 kJ/mol (0.04%). That leaves out 1 whose repeat hadn't ended.", "products_less_reactants": {"enthalpy_at_298_K_kJ_per_mol": {"ωB97M-V": -72.4, "PBE0-D3(BJ)": -76.8, "r²SCAN-D4": -71.4, "ωB97M(2)": -69.4, "CCSD(T)": -61.0}, "agreement": "The 5 values agree on its sign. They span 16 kJ/mol, or 22% of ωB97M-V's.", "its_parts_kJ_per_mol": {"ωB97M-V electronic energy": -83.6, "spin–orbit shift": 0.0, "PBE0-D3(BJ) zero-point energy": 14.7, "heating to 298 K": -3.6}, "PBE0-D3(BJ)_entropy_at_298_K_J_per_mol_K": 37, "ωB97M-V_Gibbs_energy_at_1_bar_kJ_per_mol": {"298 K": -84, "500 K": -93, "700 K": -102}, "D3(BJ)_dispersion's_part_of_PBE0's_value_kJ_per_mol": 9.1}, "barrier": {"path": "One step, in the reactant's spin, in which one molecule of the co-reactant binds to the centre, and passes a hydrogen to the leaving ligand's donor atom. No other mechanism was searched, and one may be faster. Any complex of the two reactants isn't calculated here. Where a Lewis acid meets a base such as NH3 or H2O, the barrier from their complex can be higher by 100 kJ/mol or more.", "search": "It's the lowest found in 48 tries with the learned potential OrbMol-v2, refined in PBE0-D3(BJ). It was followed downhill to both sides in PBE0-D3(BJ) too. ", "check_against_measurements": "This kind of step is unchecked, as the check had no such case. A check on 9 measured activation energies (of β-hydride elimination from alkyls of B, Al and Ga, and of the decay of SiH4, Si2H6 and GeH4) missed its marks, as only 5 gave a saddle in PBE0. With ωB97M-V added for such saddles, 9 of the same cases give one, and ωB97M-V is off by a mean of 10 kJ/mol (6.3%), and most on Si2H6, whose saddle lies under its products. Its changes between like molecules are 83% off, and too few are clear for a verdict.", "notes": ["The saddle lies below the separate reactants, which first bind to each other."], "from_the_separate_reactants_to_the_saddle_without_tunnelling": {"enthalpy_at_298_K_kJ_per_mol": {"ωB97M-V": -1.9, "PBE0-D3(BJ)": -15.3, "r²SCAN-D4": -15.0, "ωB97M(2)": -2.4, "CCSD(T)": -5.3}, "agreement": "The 5 values leave its sign open, as at least one is within 4 kJ/mol of zero. They span 13 kJ/mol.", "its_parts_kJ_per_mol": {"ωB97M-V electronic energy": -2.6, "spin–orbit shift": 0.0, "PBE0-D3(BJ) zero-point energy": 4.7, "heating to 298 K": -4.0}, "PBE0-D3(BJ)_entropy_at_298_K_J_per_mol_K": -149, "ωB97M-V_Gibbs_energy_at_1_bar_kJ_per_mol": {"298 K": 42, "500 K": 74, "700 K": 105}, "D3(BJ)_dispersion's_part_of_PBE0's_value_kJ_per_mol": -16.7}, "saddle_in_PBE0-D3(BJ)": {"imaginary_wavenumber_cm⁻¹": 126, "breaking": [{"bond": "S–H", "length_Å": 1.434, "order": 0.75}, {"bond": "Zn–N", "length_Å": 1.88, "order": 0.42}], "forming": [{"bond": "N–H", "length_Å": 1.726, "order": 0.2}, {"bond": "Zn–S", "length_Å": 2.84, "order": 0.1}], "moving_hydrogen's_intrinsic_charge_e": 0.14, "centre's_intrinsic_charge_e": 1.32, "atoms_Å": "Zn 0.000 0.000 0.000; C -1.911 1.489 -2.882; C -0.943 0.329 -2.684; N -1.064 -0.349 -1.417; C -2.216 -1.203 -1.300; C -2.249 -1.940 0.022; H -2.951 1.164 -2.808; H -1.744 2.255 -2.120; H -1.776 1.948 -3.864; H -1.086 -0.398 -3.500; H 0.079 0.704 -2.787; H -3.158 -0.641 -1.407; H -2.215 -1.941 -2.120; H -3.115 -2.600 0.087; H -2.310 -1.239 0.862; H -1.351 -2.551 0.151; C 2.491 -1.607 0.893; C 1.734 -0.974 2.043; N 0.937 0.162 1.621; C 0.242 0.763 2.741; C -0.556 1.985 2.336; H 1.808 -1.983 0.123; H 3.083 -2.455 1.240; H 3.169 -0.893 0.422; H 1.109 -1.739 2.533; H 2.452 -0.642 2.807; H 0.978 1.052 3.504; H -0.428 0.037 3.232; H -1.074 2.413 3.195; H -1.317 1.737 1.588; H 0.092 2.757 1.915; S 2.059 1.836 -0.676; H 1.812 1.254 0.611; H 1.253 2.880 -0.435"}}, "rates": {"method": "Transition-state theory for this one path, with no tunnelling or recrossing, for a free precursor molecule in 100 Pa of the co-reactant. It's capped where the step or its reverse would outrun the collisions of hard spheres 5 Å across. Where the two bind by over about 90 kJ/mol, most of the precursor can be held as their complex, and reacts more slowly than this. It's the forward rate alone, in the high-pressure limit, so a small molecule at a reactor's pressure can be far slower, and a surface far faster. The rates aren't checked against measurements, and an error of 10 kJ/mol changes one 8-fold at 300 °C. The methods share their entropies, whose error can be tenfold too, and isn't in the spread.", "200 °C": {"log10_of_the_rate_per_s": {"ωB97M-V": 2.3, "PBE0-D3(BJ)": 3.8, "r²SCAN-D4": 3.7, "ωB97M(2)": 2.4, "CCSD(T)": 2.7}, "spread_across_methods_in_powers_of_ten": 1.5, "in_ωB97M-V": {"set_by": "the saddle", "ΔH_kJ_per_mol": -1, "log10_of_the_prefactor_of_exp(−ΔH/RT)_per_s": 2.1}}, "300 °C": {"log10_of_the_rate_per_s": {"ωB97M-V": 2.3, "PBE0-D3(BJ)": 3.5, "r²SCAN-D4": 3.5, "ωB97M(2)": 2.3, "CCSD(T)": 2.6}, "spread_across_methods_in_powers_of_ten": 1.2, "in_ωB97M-V": {"set_by": "the saddle", "ΔH_kJ_per_mol": -1, "log10_of_the_prefactor_of_exp(−ΔH/RT)_per_s": 2.2}}, "400 °C": {"log10_of_the_rate_per_s": {"ωB97M-V": 2.3, "PBE0-D3(BJ)": 3.3, "r²SCAN-D4": 3.3, "ωB97M(2)": 2.3, "CCSD(T)": 2.6}, "spread_across_methods_in_powers_of_ten": 1.0, "in_ωB97M-V": {"set_by": "the saddle", "ΔH_kJ_per_mol": 0, "log10_of_the_prefactor_of_exp(−ΔH/RT)_per_s": 2.3}}}, "species": [{"species": "Zn(NEt2)2", "name": "bis(diethylamido)zinc", "formula": "C8H20N2Zn", "spin": "singlet", "starts_relaxed": {"by the learned potential": 52, "by DFT, until clearly higher": 1}, "in_PBE0-D3(BJ)": {"bonds_to_the_centre": [{"ligand": "NEt2", "count": 2, "distances_Å": {"Zn–N": 1.801}, "bond_order": 0.53, "relaxed_force_constant_N_per_m": 347, "ligand's_intrinsic_charge_e": -0.67}], "angles_degrees": {"N–Zn–N": [180]}, "centre's_charge_e": {"intrinsic": 1.34, "Bader": 1.07}, "dipole_moment_D": 0.01, "highest_filled_level_eV": -5.58, "orbital_gap_eV": 5.37, "zero_point_energy_kJ_per_mol": 723.9, "entropy_at_298_K_J_per_mol_K": 520, "strongest_harmonic_infrared_bands_[cm⁻¹,km/mol]": [[1228, 154], [1252, 182], [2941, 566], [2943, 231], [3123, 157]], "atoms_Å": "Zn 0.000 0.000 0.000; C 0.384 1.466 -2.598; C -0.771 0.494 -2.704; N -0.997 -0.228 -1.482; C -2.091 -1.156 -1.560; C -2.306 -1.910 -0.266; H 0.200 2.210 -1.816; H 1.316 0.944 -2.359; H 0.536 2.002 -3.536; H -1.679 1.048 -2.995; H -0.573 -0.206 -3.533; H -3.023 -0.628 -1.825; H -1.922 -1.882 -2.373; H -3.141 -2.607 -0.349; H -2.528 -1.223 0.556; H -1.416 -2.488 0.003; C 2.443 -1.599 0.718; C 2.159 -0.561 1.780; N 0.994 0.227 1.484; C 0.706 1.220 2.481; C -0.517 2.043 2.143; H 1.605 -2.295 0.616; H 3.330 -2.184 0.964; H 2.616 -1.129 -0.255; H 2.042 -1.067 2.753; H 3.044 0.089 1.890; H 1.568 1.898 2.608; H 0.557 0.744 3.465; H -0.717 2.789 2.914; H -1.405 1.409 2.058; H -0.384 2.573 1.195"}}, {"species": "H2S", "name": "hydrogen sulfide", "formula": "H2S", "smiles": "S", "spin": "singlet"}, {"species": "Zn(NEt2)(SH)", "name": "(diethylamido)(sulfanyl)zinc", "formula": "C4H11NSZn", "spin": "singlet", "starts_relaxed": {"by the learned potential": 32, "by DFT, until clearly higher": 1}, "in_PBE0-D3(BJ)": {"bonds_to_the_centre": [{"ligand": "NEt2", "count": 1, "distances_Å": {"Zn–N": 1.803}, "bond_order": 0.52, "relaxed_force_constant_N_per_m": 346, "ligand's_intrinsic_charge_e": -0.67}, {"ligand": "SH", "count": 1, "distances_Å": {"Zn–S": 2.139}, "bond_order": 0.6, "relaxed_force_constant_N_per_m": 221, "ligand's_intrinsic_charge_e": -0.6}], "angles_degrees": {"N–Zn–S": [179]}, "centre's_charge_e": {"intrinsic": 1.27, "Bader": 0.96}, "dipole_moment_D": 1.92, "highest_filled_level_eV": -5.91, "orbital_gap_eV": 5.4, "zero_point_energy_kJ_per_mol": 386.0, "entropy_at_298_K_J_per_mol_K": 430, "strongest_harmonic_infrared_bands_[cm⁻¹,km/mol]": [[1227, 82], [1245, 77], [2953, 241], [2957, 103], [3127, 65]], "atoms_Å": "Zn 0.000 0.000 0.000; C -0.389 0.096 2.968; C 0.845 0.881 2.579; N 1.070 0.874 1.159; C 2.233 1.612 0.745; C 2.428 1.580 -0.754; H -0.300 -0.951 2.663; H -1.285 0.516 2.500; H -0.544 0.112 4.047; H 0.742 1.916 2.943; H 1.718 0.463 3.107; H 2.157 2.661 1.076; H 3.135 1.210 1.235; H 1.569 2.019 -1.272; H 3.313 2.145 -1.051; H 2.558 0.554 -1.112; S -1.295 -0.997 -1.380; H -0.619 -2.157 -1.320"}}, {"species": "HNEt2", "name": "diethylamine", "formula": "C4H11N", "smiles": "CCNCC", "spin": "singlet"}], "run_times": ["search over shapes, conformers and spins, with the learned potential OrbMol-v2, 4 runs (3 to 31 atoms): 17 to 219 s each on 4 vCPUs (AMD EPYC).", "PBE0-D3(BJ) relaxations and vibrations, in the DFT code (31 atoms): 205 s on 16 vCPUs (AMD EPYC).", "single points in four functionals, with PBE0's charges and bond orders, in the DFT code, 2 runs (31 to 34 atoms): 132 to 216 s each on 16 vCPUs (AMD EPYC).", "PBE0-D3(BJ) relaxations and vibrations, in the DFT code, 2 runs (3 to 16 atoms): 8 to 40 s each on 4 vCPUs (AMD EPYC).", "single points in four functionals, with PBE0's charges and bond orders, in the DFT code, 2 runs (3 to 16 atoms): 10 to 66 s each on 4 vCPUs (AMD EPYC).", "PBE0-D3(BJ) relaxations and vibrations, in the DFT code (18 atoms): 141 s on 8 vCPUs (AMD EPYC).", "single points in four functionals, with PBE0's charges and bond orders, in the DFT code (18 atoms): 131 s on 8 vCPUs (AMD EPYC).", "CCSD(T) in a triple-zeta basis, and MP2 in a quadruple-zeta one, in the DFT code, 2 runs (31 to 34 atoms): 43 to 66 s each on one H200.", "CCSD(T) in a triple-zeta basis, and MP2 in a quadruple-zeta one, in the DFT code (3 atoms): 7 s on 4 vCPUs (AMD EPYC).", "CCSD(T) in a triple-zeta basis, and MP2 in a quadruple-zeta one, in the DFT code, 2 runs (16 to 18 atoms): 30 to 540 s each on 16 vCPUs (AMD EPYC).", "search for the saddle point, with the learned potential OrbMol-v2 (34 atoms): 773 s on 4 vCPUs (Intel Xeon).", "PBE0-D3(BJ) saddle search and vibrations, in the DFT code (34 atoms): 908 s on 16 vCPUs (AMD EPYC)."]}